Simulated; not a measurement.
{"formula": "BaY2O4", "space_group": "Cmcm", "property": "Seebeck coefficient against doping and temperature", "of": {"carriers": "holes"}, "method": {"name": "Boltzmann equation at a constant relaxation time, on r²SCAN's bands with spin–orbit coupling", "program": "The DFT code and BoltzTraP2 26.3.1", "known_error": "In our only tests with gaps over 1 eV in r²SCAN, on three oxides and TiCoSb, whose gaps reach 2.2 eV, it fell short of all 14 measured coefficients, typically by a third. Our checks add no k-points between the lines that a note describes, so a value can occasionally be off by several times what they show, above all where many bands cross near an edge, as in a supercell."}, "notes": ["Each mass is that of one parabolic band with as many holes and the same conductivity or Seebeck coefficient.", "The values without an axis are for grains of all orientations side by side.", "While one sign of carrier conducts, the coefficient depends on how the relaxation time changes with energy, and not on its length. The second set of values has scattering in proportion to the density of states, which in doped crystals missed measurements by more, nearly always falling short, and sometimes had the wrong sign.", "Doping only moves the Fermi level in the static crystal's bands, which is crude at 10²¹ per cm³. Phonon drag and polarons are left out, and whether the crystal can be so doped or so heated isn't calculated.", "The remaining notes are on the crystal's structure and ground state.", "The gap in r²SCAN is typically 20 to 30% too narrow, by our tests."], "caution": "Some of these results are doubtful; see the notes after them.", "values": {"net_doping_per_cm3": [1e+18, 1e+19, 1e+20, 1e+21], "seebeck_coefficient_microvolt_per_K": {"300 K": [757, 558, 362, 178], "600 K": [830, 631, 433, 236], "900 K": [862, 664, 465, 267]}, "seebeck_coefficient_with_scattering_by_density_of_states_microvolt_per_K": {"300 K": [692, 494, 299, 131], "600 K": [797, 599, 402, 212], "900 K": [840, 642, 444, 247]}, "seebeck_coefficient_by_axis_microvolt_per_K": {"a": {"300 K": [766, 568, 371, 186], "600 K": [833, 634, 436, 238], "900 K": [858, 659, 461, 262]}, "b": {"300 K": [748, 550, 354, 169], "600 K": [823, 625, 426, 230], "900 K": [855, 656, 458, 260]}, "c": {"300 K": [751, 553, 358, 180], "600 K": [837, 638, 440, 245], "900 K": [889, 691, 492, 297]}}, "conductivity_over_relaxation_time_1e18_per_ohm_m_s": {"300 K": [0.0078, 0.078, 0.77, 7.1], "600 K": [0.006, 0.06, 0.6, 5.7], "900 K": [0.0049, 0.049, 0.49, 4.7]}, "conductivity_over_relaxation_time_by_axis_1e18_per_ohm_m_s": {"a": {"300 K": [0.01, 0.1, 1.0, 9.5], "600 K": [0.0083, 0.083, 0.82, 8.0], "900 K": [0.0068, 0.068, 0.67, 6.5]}, "b": {"300 K": [0.0096, 0.096, 0.95, 8.4], "600 K": [0.0069, 0.069, 0.69, 6.5], "900 K": [0.0055, 0.055, 0.55, 5.2]}, "c": {"300 K": [0.0037, 0.037, 0.37, 3.3], "600 K": [0.0029, 0.029, 0.28, 2.7], "900 K": [0.0025, 0.025, 0.25, 2.5]}}, "fermi_level_below_the_valence_band_top_eV": {"300 K": [-0.16, -0.1, -0.04, 0.03], "600 K": [-0.39, -0.27, -0.15, -0.02], "900 K": [-0.63, -0.45, -0.27, -0.08]}, "conductivity_mass_in_electron_masses": {"300 K": [3.6, 3.6, 3.6, 4.0], "600 K": [4.7, 4.7, 4.7, 4.9], "900 K": [5.7, 5.7, 5.7, 5.9]}, "seebeck_mass_in_electron_masses": {"300 K": [7.7, 7.7, 7.7, 7.9], "600 K": [6.8, 6.8, 6.7, 6.5], "900 K": [5.8, 5.8, 5.8, 5.6]}, "highest_power_factor_over_relaxation_time_1e10_W_per_m_K2_s": {"300 K": 22, "600 K": 32, "900 K": 34}, "doping_at_that_power_factor_per_cm3": {"300 K": 1e+21, "600 K": 1e+21, "900 K": 1e+21}, "seebeck_coefficient_at_that_power_factor_microvolt_per_K": {"300 K": 178, "600 K": 236, "900 K": 267}, "gap_of_these_bands_eV": 3.42}, "structure": {"cell": {"a": 3.429, "b": 11.31, "c": 11.411}, "sites": [["Ba", "4c", 0, 0.1124, 0.25], ["Y", "8f", 0, 0.3656, 0.0708], ["O", "4a", 0, 0, 0], ["O", "4c", 0, 0.44, 0.25], ["O", "8f", 0, 0.261, 0.6022]], "relaxed_in": "r²SCAN", "starting_structure": "a calculated one from the Alexandria database"}, "ground_state": {"method": "r²SCAN", "program": "dft", "energy_above_hull_meV_per_atom": 44, "magnetic_order": "none"}, "notes_on_the_results": {"notes": ["The bands have a gap of 3.42 eV, against a gap of 3.43 eV without spin–orbit coupling.", "Within 0.3 eV of their top, the valence bands have maxima at a point near k = (0.24, 0, 0.5) (2 valleys), at the zone-boundary point k = (0, 1, 0.5) (one valley, shared by 2 bands), at a point near k = (0.24, 0, 0.5) (2 valleys, 0.05 eV lower), at Γ (one valley, 0.14 eV lower) and further off at other points. Here k is in the reciprocal axes of the conventional cell. Valleys with a barrier of under 15 meV between them count as one. Where two bands cross, the interpolation can make the crossing look like a valley.", "The sums count the calculated bands' states within 1.2 eV of the band edges, with BoltzTraP2's limit on the Fermi function's argument (fd._FD_XMAX) set to 60. For the second set, our script finds the mean squared velocity at each energy in bins of 0.005 meV, on up to eight randomly shifted k-meshes.", "BoltzTraP2 interpolated the bands from 873 k-points that symmetry leaves distinct, and misses further points near the edges by about 1 meV. The crystal's lattice planes lie up to 11.4 Å apart, so each k-point near a band edge was put on a line of 16 across the zone, at right angles to those planes. As a check, the sums were repeated with lines of half as many, and with a Fourier series that is smoother from one line to the next, each time with other random shifts. That changes the given tables of Seebeck coefficients and conductivities by 2% or less, with a coefficient's size taken as at least 86 μV/K and at most 500.", "The highest power factor is sought among the dopings of 10¹⁷ to 10²¹ per cm³ that give the coefficient the carriers' own sign, and leave the Fermi level within 0.5 eV of the gap. At 300, 600 and 900 K it is still rising at one of those limits.", "The remaining notes are on the crystal's structure and ground state.", "The crystal lies 44 meV per atom above another structure of this formula, one from the Materials Project in space group Pnma."]}, "run_times": {"this_property": ["r²SCAN+SOC single point with band energies, 3 runs (14 atoms, 48 k-points): from 19 s (bands at 34 k-points) to 29 s (bands at 50 k-points) on 16 vCPUs, summing to 71 s.", "r²SCAN+SOC single point with band energies, 3 runs (14 atoms, 48 k-points): from 45 s (bands at 229 k-points) to 1.8 min (bands at 228 k-points) on 16 vCPUs (Intel Xeon), summing to 4.2 min.", "BoltzTraP2, band interpolation and Boltzmann transport, 3 runs (14 atoms, 14 bands): from 18 s (477 irreducible k-points) to 36 s (873 irreducible k-points) on 4 vCPUs (AMD EPYC), summing to 80 s.", "BoltzTraP2, band interpolation and search for valleys (14 atoms, 14 bands, 193 irreducible k-points): 3 s on 4 vCPUs (AMD EPYC).", "Together these used 92 vCPU-minutes."]}}